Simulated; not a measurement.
{"material": "amorphous Al₀.₆Zr₀.₄O₁.₇ on 4H-SiC", "family": "amorphous insulators on GaN and silicon carbide", "design": {"channel": "4H-SiC", "host": "Al", "guest": "Zr", "share": 0.4, "nitrogen": 0}, "what": "one cell of amorphous Al₀.₆Zr₀.₄O₁.₇", "formula": "Al24Zr16O68", "method": "Quenched from the melt with the learned potential PET-MAD, which also gave the vibrations, and relaxed with its cell in r²SCAN (our DFT code). The gap with vibrations is from one snapshot, so its difference from the gap at rest is noisy. A gap is at Γ. It passes over one filled level for every 20 anions, and up to as many empty ones that are spread over fewer than ten atoms. The optical permittivity is from r²SCAN in VASP.", "check_against_measurements": {"summary": "Barriers for holes were compared with 18 photoemission values from three groups, mostly of simple oxides on GaN. A change of insulator within one group's values was 0.63 eV off, against 1.03 eV for predicting no change, but among the metal oxides alone it was hardly better than predicting no change. Barriers for electrons failed the same check (1.6 eV off, no better than no change), and oxynitrides, the interface's own dipole and the other properties are unchecked.", "properties": {"barrier for holes": {"bar": "missed, with an error in a change of 0.63 eV, where 0.5 was allowed and predicting no change gives 1.03", "least_change_taken_as_resolved": "0.65 eV"}}, "failed": {"barrier for electrons": "an error in a change of 1.63 eV, against a bar of 0.50 and 1.60 for predicting no change"}}, "known_limit": "Against 12 measured cases on GaN and SiC, ten of this method's conduction edges were within about 0.8 eV, as often high as low. MgO's was about 3 eV too low, and that of an oxide of Al and Ti 1.5 eV too high. So a change in the barrier for electrons between insulators was no better than predicting none.", "caveats": ["By our own rule, a cell is partly crystallised if its cations' strongest Bragg peak is over half a perfect crystal's. Glassy ones have 0.15 to 0.4 of it, and some lie between.", "The hybrid's gaps of these glasses can miss those of real films by about 2 eV either way. Silica's is 9.9 eV against a measured 8.9 (Afanas'ev and Stesmans, 2000), and MgO's barriers on GaN are 2.3 eV for holes and 0.1 for electrons, against a measured 1.2 and 2.8 (Supardan and colleagues, 2019)."], "quench_ps": 14.1, "partly_crystallised": false, "density_g_cm3": 4.094, "optical_permittivity_zz": 3.434, "gap_ev": {"r2scan": 4.338, "hse06": 5.455, "dielectric_dependent_pbe0": 6.63, "dielectric_dependent_pbe0_with_vibrations": 6.366}, "cations": {"Al": {"anions_around": 4.75, "median_bond_angstrom": 1.817}, "Zr": {"anions_around": 6.25, "median_bond_angstrom": 2.122}}, "largest_force_left_ev_angstrom": 0.028, "structure_from_learned_potential": {"lattice_angstrom": [[10.938, 0.0, 0.0], [0.0, 10.938, 0.0], [0.0, 0.0, 10.938]], "sites_fractional": [["O", 0.2629, 0.5211, 0.9712], ["O", 0.3994, 0.4915, 0.3158], ["Al", 0.2672, 0.3947, 0.3163], ["O", 0.3641, 0.2821, 0.8583], ["O", 0.4833, 0.7659, 0.3326], ["O", 0.0586, 0.8599, 0.4553], ["O", 0.5185, 0.9564, 0.1949], ["O", 0.684, 0.3216, 0.1571], ["O", 0.4913, 0.2191, 0.2607], ["Al", 0.0625, 0.7895, 0.719], ["O", 0.8165, 0.8988, 0.433], ["Zr", 0.155, 0.6779, 0.9566], ["O", 0.5986, 0.7181, 0.0367], ["Zr", 0.1271, 0.0271, 0.0563], ["O", 0.5259, 0.4504, 0.9892], ["Zr", 0.6843, 0.435, 0.8828], ["O", 0.1427, 0.197, 0.1274], ["Zr", 0.5261, 0.407, 0.1772], ["Zr", 0.879, 0.2965, 0.5521], ["O", 0.9091, 0.7433, 0.6422], ["O", 0.1941, 0.0615, 0.8875], ["O", 0.6761, 0.0836, 0.3274], ["Zr", 0.3285, 0.6855, 0.6503], ["Al", 0.529, 0.7885, 0.1772], ["Zr", 0.5924, 0.444, 0.5617], ["Al", 0.6192, 0.1883, 0.4476], ["O", 0.2161, 0.793, 0.8169], ["O", 0.6406, 0.2513, 0.8516], ["Zr", 0.4908, 0.1413, 0.8728], ["O", 0.711, 0.3292, 0.4068], ["Al", 0.8368, 0.1263, 0.0705], ["Al", 0.555, 0.8949, 0.6984], ["Zr", 0.1588, 0.3794, 0.049], ["Al", 0.4021, 0.9637, 0.0778], ["Al", 0.5916, 0.1092, 0.1828], ["O", 0.6039, 0.8145, 0.8299], ["O", 0.0138, 0.4394, 0.6305], ["O", 0.9744, 0.3356, 0.0331], ["O", 0.2607, 0.2281, 0.3445], ["Al", 0.9486, 0.8851, 0.3396], ["O", 0.7635, 0.5324, 0.0283], ["O", 0.397, 0.8591, 0.6758], ["Zr", 0.6208, 0.914, 0.388], ["Al", 0.1259, 0.7119, 0.4631], ["O", 0.4477, 0.1294, 0.0546], ["O", 0.1153, 0.9425, 0.6847], ["O", 0.0172, 0.6263, 0.3931], ["Al", 0.7091, 0.7243, 0.9114], ["Al", 0.2777, 0.9468, 0.7795], ["O", 0.2865, 0.6932, 0.456], ["Al", 0.9398, 0.8423, 0.0789], ["O", 0.5117, 0.0566, 0.4832], ["O", 0.6435, 0.8477, 0.5718], ["Al", 0.962, 0.2887, 0.8673], ["O", 0.4109, 0.9431, 0.9088], ["O", 0.8751, 0.4275, 0.8485], ["O", 0.4868, 0.5946, 0.5391], ["O", 0.222, 0.2627, 0.6337], ["Zr", 0.3941, 0.4698, 0.8482], ["Al", 0.4212, 0.6334, 0.3926], ["O", 0.0461, 0.5581, 0.0439], ["O", 0.1248, 0.3004, 0.867], ["O", 0.7762, 0.4566, 0.6047], ["O", 0.4157, 0.6579, 0.8313], ["O", 0.1289, 0.423, 0.23], ["O", 0.0202, 0.6699, 0.8295], ["Al", 0.0967, 0.9989, 0.5342], ["Al", 0.3381, 0.1838, 0.1944], ["O", 0.6833, 0.8046, 0.2448], ["O", 0.8319, 0.7596, 0.0031], ["O", 0.347, 0.0929, 0.7224], ["O", 0.8793, 0.4881, 0.2251], ["O", 0.5535, 0.4484, 0.7406], ["Al", 0.4725, 0.7781, 0.9278], ["O", 0.1803, 0.443, 0.4472], ["Al", 0.9103, 0.4759, 0.0585], ["Al", 0.8076, 0.8577, 0.5901], ["O", 0.9243, 0.2282, 0.7138], ["Al", 0.0269, 0.4817, 0.34], ["O", 0.1007, 0.8302, 0.0477], ["Al", 0.8036, 0.3366, 0.2688], ["O", 0.3306, 0.3434, 0.1448], ["O", 0.7304, 0.1837, 0.5817], ["O", 0.2803, 0.0219, 0.1633], ["O", 0.9393, 0.9996, 0.0547], ["Zr", 0.3525, 0.1496, 0.5286], ["O", 0.5915, 0.0426, 0.7506], ["O", 0.8862, 0.2027, 0.2111], ["Zr", 0.7608, 0.6541, 0.1781], ["O", 0.9519, 0.3416, 0.3836], ["O", 0.8644, 0.1699, 0.9175], ["O", 0.9172, 0.7795, 0.2234], ["O", 0.6205, 0.5555, 0.2433], ["Zr", 0.8996, 0.5646, 0.7128], ["O", 0.2833, 0.5003, 0.6948], ["O", 0.244, 0.0245, 0.4845], ["Al", 0.2326, 0.2042, 0.7897], ["O", 0.0068, 0.1292, 0.4861], ["O", 0.5013, 0.2927, 0.5211], ["Al", 0.1731, 0.4146, 0.604], ["O", 0.1431, 0.6896, 0.6216], ["O", 0.8338, 0.9619, 0.7065], ["O", 0.3921, 0.7943, 0.0759], ["Zr", 0.7699, 0.1178, 0.7584], ["O", 0.735, 0.6075, 0.8024], ["O", 0.0341, 0.0071, 0.267], ["Zr", 0.0507, 0.1808, 0.3083], ["O", 0.688, 0.0791, 0.0613]]}, "structure_after_r2scan": {"lattice_angstrom": [[10.808, -0.162, -0.339], [-0.162, 10.976, -0.196], [-0.339, -0.196, 10.94]], "sites_fractional": [["O", 0.273, 0.524, 0.9832], ["O", 0.4056, 0.4864, 0.3259], ["Al", 0.2694, 0.3917, 0.3309], ["O", 0.3787, 0.279, 0.8648], ["O", 0.4753, 0.7631, 0.3198], ["O", 0.0562, 0.8595, 0.4589], ["O", 0.5242, 0.952, 0.1851], ["O", 0.6701, 0.2997, 0.1566], ["O", 0.4948, 0.2149, 0.2769], ["Al", 0.0713, 0.7916, 0.7281], ["O", 0.8132, 0.8995, 0.4377], ["Zr", 0.1747, 0.6894, 0.973], ["O", 0.5914, 0.7191, 0.0286], ["Zr", 0.1212, 0.0316, 0.044], ["O", 0.5322, 0.4481, 0.9889], ["Zr", 0.6844, 0.4392, 0.8752], ["O", 0.1354, 0.194, 0.13], ["Zr", 0.5247, 0.404, 0.1767], ["Zr", 0.8718, 0.2987, 0.5441], ["O", 0.9102, 0.745, 0.6483], ["O", 0.2008, 0.0697, 0.8888], ["O", 0.6804, 0.0834, 0.319], ["Zr", 0.3357, 0.6739, 0.6449], ["Al", 0.5246, 0.7835, 0.1689], ["Zr", 0.5836, 0.4493, 0.5634], ["Al", 0.607, 0.1932, 0.4261], ["O", 0.2094, 0.8148, 0.8418], ["O", 0.6512, 0.2564, 0.8436], ["Zr", 0.5105, 0.1397, 0.8876], ["O", 0.7135, 0.3293, 0.398], ["Al", 0.833, 0.1184, 0.054], ["Al", 0.554, 0.8933, 0.6948], ["Zr", 0.1645, 0.3861, 0.056], ["Al", 0.3985, 0.9649, 0.0755], ["Al", 0.5951, 0.1211, 0.1734], ["O", 0.6023, 0.8134, 0.8252], ["O", 0.0098, 0.4411, 0.6288], ["O", 0.9807, 0.3422, 0.0325], ["O", 0.2596, 0.2273, 0.3455], ["Al", 0.941, 0.887, 0.3461], ["O", 0.764, 0.5285, 0.0294], ["O", 0.3914, 0.8543, 0.68], ["Zr", 0.6194, 0.9197, 0.3814], ["Al", 0.1203, 0.7135, 0.4666], ["O", 0.4483, 0.1344, 0.065], ["O", 0.1219, 0.945, 0.6852], ["O", 0.0074, 0.6162, 0.4049], ["Al", 0.7058, 0.7261, 0.9104], ["Al", 0.2794, 0.9507, 0.7814], ["O", 0.2786, 0.6873, 0.4482], ["Al", 0.9448, 0.8399, 0.0908], ["O", 0.5082, 0.056, 0.4714], ["O", 0.6386, 0.8496, 0.568], ["Al", 0.9658, 0.2937, 0.8666], ["O", 0.4211, 0.9479, 0.9116], ["O", 0.8811, 0.4348, 0.8541], ["O", 0.4853, 0.6057, 0.5404], ["O", 0.22, 0.2569, 0.6391], ["Zr", 0.3885, 0.4669, 0.8547], ["Al", 0.4159, 0.638, 0.3898], ["O", 0.0575, 0.5691, 0.051], ["O", 0.133, 0.3045, 0.8701], ["O", 0.7668, 0.4516, 0.6119], ["O", 0.405, 0.6575, 0.8307], ["O", 0.1371, 0.4307, 0.2351], ["O", 0.0353, 0.665, 0.8316], ["Al", 0.0967, 0.0025, 0.5381], ["Al", 0.337, 0.1809, 0.2018], ["O", 0.6815, 0.7978, 0.2454], ["O", 0.8308, 0.7532, 0.0122], ["O", 0.3514, 0.0917, 0.726], ["O", 0.8834, 0.4808, 0.2206], ["O", 0.5416, 0.454, 0.7383], ["Al", 0.4699, 0.7835, 0.9202], ["O", 0.1792, 0.4352, 0.4543], ["Al", 0.9185, 0.4831, 0.0537], ["Al", 0.8064, 0.8559, 0.5925], ["O", 0.9206, 0.2384, 0.7103], ["Al", 0.0288, 0.4764, 0.3418], ["O", 0.103, 0.8351, 0.0624], ["Al", 0.8055, 0.3301, 0.261], ["O", 0.3336, 0.3369, 0.1472], ["O", 0.7244, 0.1817, 0.5684], ["O", 0.2783, 0.0217, 0.1585], ["O", 0.9303, 0.9906, 0.0454], ["Zr", 0.3582, 0.1451, 0.5395], ["O", 0.5915, 0.0421, 0.7508], ["O", 0.8822, 0.1974, 0.1973], ["Zr", 0.7643, 0.6519, 0.18], ["O", 0.9517, 0.3346, 0.3784], ["O", 0.8752, 0.1663, 0.9105], ["O", 0.9196, 0.7739, 0.231], ["O", 0.6228, 0.5513, 0.2395], ["Zr", 0.9038, 0.5672, 0.7192], ["O", 0.2805, 0.4964, 0.6948], ["O", 0.2391, 0.0282, 0.479], ["Al", 0.239, 0.2044, 0.795], ["O", 0.0053, 0.1281, 0.4859], ["O", 0.4969, 0.294, 0.5165], ["Al", 0.1669, 0.4047, 0.6076], ["O", 0.152, 0.6996, 0.6256], ["O", 0.8371, 0.966, 0.7069], ["O", 0.3784, 0.7909, 0.0622], ["Zr", 0.77, 0.1221, 0.7441], ["O", 0.7376, 0.6106, 0.8021], ["O", 0.0202, 0.0021, 0.268], ["Zr", 0.0481, 0.1742, 0.3094], ["O", 0.6732, 0.0856, 0.0351]]}, "run_times": ["r²SCAN and HSE06 on the channel's crystal in our DFT code (8 atoms): 8 s on 16 vCPUs (Intel Xeon).", "melt, quench and vibrations of the glass with PET-MAD, 6 runs (108 atoms): 985 to 3,198 s each on 4 vCPUs (AMD EPYC, Intel Xeon).", "r²SCAN relaxation of the glass in our DFT code, 6 runs (108 atoms): 69 to 282 s each on 16 vCPUs (AMD EPYC, Intel Xeon).", "levels of the glass in our DFT code, once with HSE06 and twice with dielectric-dependent PBE0, 6 runs (108 atoms): 236 to 320 s each on 16 vCPUs (AMD EPYC).", "melt and quench of the insulator on the channel with PET-MAD, 10 runs (288 atoms): 1,378 to 4,915 s each on 16 vCPUs (AMD EPYC, Intel Xeon).", "r²SCAN relaxation of the stack in our DFT code, 10 runs (384 atoms): 168 to 424 s each on 16 vCPUs (AMD EPYC, Intel Xeon)."]}